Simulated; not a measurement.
{"fragment": "SiF3", "formula": "SiF3", "face": "ZrSi₂(021)", "about": "Part of a network of reactions for the thermal atomic layer deposition of ZrSi2 on itself. The slab was cut from the crystal at rev-vdW-DF2's lattice (a = 3.698, b = 14.789, c = 3.674 Å), and is 8.9 Å thick, with its lowest 56% of atoms held and Si outermost. In rev-vdW-DF2 it had the lowest surface energy, by only 2.8%, of 36 endings of 9 low-index faces that aren't polar, each in its smallest cell, at chemical potentials midway between those of the film's equilibria with its two neighbouring solids. In rev-vdW-DF2's tests of this slab with Cl, CO and an adatom, a finer k-mesh than the energies' moved an energy of adsorption by up to 0.02 eV (1.3%), a wider cell (where the site was the same) by 0.03 eV (2.3%), and more held layers by 0.10 eV (7.1%), where the percentages are of those energies' mean size. By rev-vdW-DF2's static energies this ending would take up more Si even at the film's Si-poor limit, so a lone fragment here binds to a face that would probably be partly covered.", "method": "Plane-wave PAW DFT. rev-vdW-DF2 made the structures and vibrations, from starts that learned potentials proposed, and r²SCAN+rVV10, optB88-vdW and RPBE are single points on those structures. optB88-vdW is close kin to rev-vdW-DF2, so their agreement shows little, and RPBE has no dispersion, so it binds large fragments too weakly. A star marks what is adsorbed. Each fragment is alone in its cell on a clean face, where a film that grows is crowded and rough. Energies are electronic, with no zero-point energy unless they say so. The slab is Zr18Si36, with its lowest 30 atoms held, in a cell of 0.92 nm² by 25 Å, with a dipole correction. Its k-mesh is 2×2 shifted for structures and 3×3 for energies, which are extrapolated from a Gaussian smearing of 0.2 eV. Each energy had a search for lower electronic states. rev-vdW-DF2's also tested for a magnet, and the other methods have spin only where it found one. Free molecules and solids were relaxed in rev-vdW-DF2 too, in cells and meshes of their own, and each method has one cutoff for them and the slab. Atoms count as bonded within 1.22 times the sum of their covalent radii plus 0.1 Å, and hollows of different stacking aren't told apart. Wavenumbers are with the slab held still, so by the reduced mass the stretch of a bond to one of its atoms is too low, by up to about half where that atom is much the lighter.", "search": "The learned potential PET-MAD relaxed 112 starts, which were made by docking it at random sites. It then tried 64 changes to the lowest. Another learned potential relaxed 144 more starts. DFT relaxed 2 of the proposed structures.", "known_errors": ["Against 9 binding energies of H, O and small molecules on Ru, Rh and Ir, derived from measurements, the mean absolute error was 0.33 eV (29% of the mean size) in rev-vdW-DF2, 0.49 (43%) in r²SCAN+rVV10, 0.33 (29%) in optB88-vdW and 0.29 (25%) in RPBE. In rev-vdW-DF2, all of them were too strong. RPBE's error is mostly that of NH₃ and two alkanes, which it binds too weakly or not at all. In rev-vdW-DF2, 7 differences between them of over 0.2 eV (0.61 on average) were 25% off, and 100% had the right sign. So rev-vdW-DF2 missed our pass mark (0.2 eV and 25%, with differences under 50% off and 85% right in sign). Trends between faces are barely tested. No measured case had a halogen, a precursor or a large ligand, or was on Mo or a compound.", "A random 75 early fragments were searched again, about three times as hard and from another seed. In rev-vdW-DF2 that found a state over 0.1 eV lower (3% of a mean formation energy) in 6 of them, by at most 0.8 eV. The larger ones among them had had about 50 to 65 starts on PET-MAD, where later ones have 112."], "first_starts_that_became_something_else_on_PET-MAD": {"SiF2* + F*": 4}, "formation_energy_eV": {"reaction": "3 HF(g) + SiH4(g) → SiF3* + 3.5 H2(g)", "rev-vdW-DF2": -4.72, "r²SCAN+rVV10": -5.09, "optB88-vdW": -4.89, "RPBE": -3.81, "range": "1.28 eV, 28% of their mean size (0.37 eV without RPBE)", "signs": "agree"}, "in_rev-vdW-DF2": {"bonded": "F to 1 Zr; Si to 1 Si and 1 Zr", "bonds_to_the_slab_Å": {"F1–Zr(s)": [2.56], "Si2–Si(s)": [2.3], "Si2–Zr(s)": [3.35]}, "own_bonds_Å": {"F1–Si2": 1.64, "Si2–F3": 1.59, "Si2–F4": 1.59}, "bader_charge_e": -0.53, "bader_charges_e": {"F1": -0.88, "Si2": 2.05, "F3": -0.85, "F4": -0.85}, "work_function_eV": {"clean": 4.95, "with_it": 5.2}, "d_band_centre_of_the_bonded_atoms_when_clean_eV": 1.3, "largest_move_of_a_slab_atom_Å": 0.24, "wavenumbers_cm-1": "35 63 69 137 155 175 277 303 429 725 856 908", "poses_and_their_eV_above_it_on_the_structures_mesh": [["F to 1 Zr; Si to 1 Si and 1 Zr", 0.0], ["Si to 1 Si and 1 Zr; F to 1 Zr", 0.0]], "structure_Å": "F1 0.00 0.00 1.49; Si2 1.36 -0.92 1.59; F3 2.36 -0.05 2.47; F4 0.93 -2.17 2.48; Zr(s) -0.36 0.24 -1.04; Si(s) 2.00 -1.35 -0.58"}, "run_times": ["a search for a fragment's poses with the learned potential PET-MAD (58 atoms): 311 s on 16 vCPUs (AMD EPYC).", "relaxations with a learned potential, and not DFT (58 atoms): 13 s on one shared H100.", "rev-vdW-DF2 relaxation of a slab, 3 runs (54 to 58 atoms): 18 to 101 s each on 16 vCPUs (AMD EPYC, Intel Xeon).", "rev-vdW-DF2 single point on a slab, with a search for lower electronic states, 3 runs (54 to 58 atoms): 11 to 307 s each on 16 vCPUs (AMD EPYC, Intel Xeon).", "r²SCAN+rVV10 single point on a slab, with a search for lower electronic states, 2 runs (54 to 58 atoms): 105 to 132 s each on 16 vCPUs (Intel Xeon).", "optB88-vdW single point on a slab, with a search for lower electronic states, 2 runs (54 to 58 atoms): 18 to 50 s each on 16 vCPUs (AMD EPYC, Intel Xeon).", "RPBE single point on a slab, with a search for lower electronic states, 2 runs (54 to 58 atoms): 16 s each on 16 vCPUs (AMD EPYC).", "rev-vdW-DF2 force constants of an adsorbate by finite differences in the DFT code (58 atoms): 152 s on 16 vCPUs (AMD EPYC)."]}